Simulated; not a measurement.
{"material": "amorphous Ti₀.₉Al₀.₁O₁.₉₅ on Ge", "family": "amorphous insulators on silicon, germanium and other cubic channels", "design": {"channel": "Ge", "host": "Ti", "guest": "Al", "share": 0.1, "nitrogen": 0}, "what": "one cell of amorphous Ti₀.₉Al₀.₁O₁.₉₅", "formula": "Al4Ti32O70", "method": "Quenched from the melt with the learned potential PET-MAD, which also gave the vibrations, and relaxed with its cell in r²SCAN (our DFT code). The gap with vibrations is from one snapshot, so its difference from the gap at rest is noisy. A gap is at Γ. It passes over one filled level for every 20 anions, and up to as many empty ones that are spread over fewer than ten atoms. The number of empty levels that are passed over is 0 in r²SCAN, 0 in HSE06, and in dielectric-dependent PBE0 0 at rest and 1 in the snapshot. So those four gaps may not all end on the same level. With no empty level passed over in each, and the same filled ones, the gaps would be 3.33, 4.56, 5.13 and 4.72 eV. Our DFT code is version 0.2.0, and VASP is version 6.6.1, in our patched build r10. PET-MAD gives forces in two ways, as the gradient of its energy and by a quicker direct prediction, which needn't agree with it. This cell was quenched with the gradient, and the glasses in the method's own check against measurements with the direct forces. The optical permittivity is from r²SCAN in VASP.", "check_against_measurements": {"summary": "This method failed its check, against internal photoemission from one group on 12 channels and photoemission from seven groups on silicon. Between channels, a change in the insulator's conduction edge over the channel's valence edge was 0.68 eV off (root mean square), where 0.5 was allowed and predicting no change gives 0.70. A change of insulator was 0.69 eV off for electrons, against 0.64, and 0.87 for holes, against 0.92. Without silica, both were about twice as far off as predicting no change. Against internal photoemission, the conduction edges of insulators other than silica lay 0.5 eV too low on silicon, on average, and 0.5 eV too high on germanium. Barriers for holes were 0.7 eV too high on average, and Al₂O₃'s and HfO₂'s on silicon 0.9 to 2.3 eV too high. Nine of the alloy channels weren't compared, SiGe among them. The channel's gap, which the barrier for electrons subtracts, is unchecked, as are the density, the permittivity and the bonds.", "properties": {}}, "caveats": ["By our own rule, a cell is partly crystallised if its cations' strongest Bragg peak is over half a perfect crystal's. Glassy ones have 0.15 to 0.4 of it, and some lie between.", "The hybrid's gaps of these glasses can miss those of real films by about 2 eV either way. Silica's is 9.9 eV against a measured 8.9 (Afanas'ev and Stesmans, 2000)."], "quench_ps": 14.4, "partly_crystallised": false, "density_g_cm3": 3.2, "optical_permittivity_zz": 4.34, "gap_ev": {"r2scan": 3.325, "hse06": 4.557, "dielectric_dependent_pbe0": 5.133, "dielectric_dependent_pbe0_with_vibrations": 4.782}, "cations": {"Al": {"anions_around": 4.25, "median_bond_angstrom": 1.785}, "Ti": {"anions_around": 5.094, "median_bond_angstrom": 1.891}}, "largest_force_left_ev_angstrom": 0.041, "structure_from_learned_potential": {"lattice_angstrom": [[11.287, 0.0, 0.0], [0.0, 11.287, 0.0], [0.0, 0.0, 11.287]], "sites_fractional": [["O", 0.2662, 0.003, 0.6342], ["O", 0.6882, 0.7164, 0.6062], ["O", 0.4228, 0.5458, 0.9754], ["O", 0.869, 0.3721, 0.1871], ["O", 0.1109, 0.9847, 0.3119], ["O", 0.3088, 0.8794, 0.4176], ["Ti", 0.3403, 0.8546, 0.1093], ["Ti", 0.2088, 0.8536, 0.6251], ["Ti", 0.5349, 0.7777, 0.6648], ["O", 0.3816, 0.611, 0.4063], ["Ti", 0.3203, 0.1432, 0.6927], ["O", 0.7027, 0.956, 0.2531], ["O", 0.7019, 0.8009, 0.9867], ["Ti", 0.1214, 0.6609, 0.1788], ["Ti", 0.7184, 0.0602, 0.3825], ["O", 0.2057, 0.5373, 0.114], ["Ti", 0.3923, 0.0007, 0.336], ["O", 0.4645, 0.4434, 0.2041], ["O", 0.0602, 0.3525, 0.0291], ["O", 0.2407, 0.7717, 0.212], ["Ti", 0.8104, 0.0898, 0.682], ["Ti", 0.0184, 0.0485, 0.4601], ["Ti", 0.4813, 0.7527, 0.3803], ["O", 0.9718, 0.6121, 0.639], ["O", 0.7375, 0.4589, 0.3588], ["O", 0.276, 0.3813, 0.3827], ["Ti", 0.7223, 0.6236, 0.481], ["O", 0.3282, 0.0027, 0.1712], ["O", 0.3555, 0.7669, 0.6607], ["O", 0.939, 0.0548, 0.6092], ["Al", 0.5859, 0.2502, 0.7024], ["O", 0.4692, 0.2922, 0.9892], ["O", 0.2805, 0.52, 0.693], ["O", 0.6433, 0.5589, 0.0387], ["Ti", 0.6051, 0.2076, 0.9795], ["O", 0.4944, 0.6014, 0.6045], ["Ti", 0.846, 0.859, 0.8983], ["O", 0.7034, 0.2152, 0.356], ["O", 0.8304, 0.9763, 0.0318], ["Al", 0.1747, 0.4053, 0.7062], ["O", 0.8742, 0.2176, 0.7727], ["O", 0.3023, 0.1332, 0.342], ["O", 0.8849, 0.2063, 0.0086], ["Ti", 0.0445, 0.5933, 0.4987], ["Ti", 0.5174, 0.434, 0.0551], ["Ti", 0.979, 0.0707, 0.9863], ["Al", 0.5478, 0.0084, 0.5705], ["O", 0.7051, 0.0287, 0.5514], ["O", 0.7017, 0.2521, 0.5976], ["O", 0.8761, 0.4518, 0.9346], ["Ti", 0.1136, 0.7846, 0.9141], ["O", 0.0252, 0.4655, 0.3573], ["Ti", 0.1552, 0.8423, 0.367], ["Ti", 0.1245, 0.3388, 0.4175], ["O", 0.5643, 0.6781, 0.8072], ["O", 0.0485, 0.7364, 0.0674], ["O", 0.0283, 0.4213, 0.7742], ["O", 0.078, 0.1969, 0.4777], ["O", 0.8532, 0.5886, 0.1621], ["O", 0.526, 0.0496, 0.4133], ["O", 0.6941, 0.4835, 0.565], ["O", 0.4673, 0.8514, 0.2559], ["Ti", 0.7913, 0.4681, 0.0649], ["Ti", 0.6151, 0.5334, 0.7025], ["O", 0.6716, 0.3429, 0.053], ["O", 0.881, 0.0521, 0.382], ["O", 0.471, 0.7903, 0.0326], ["O", 0.051, 0.0966, 0.1208], ["O", 0.5978, 0.0643, 0.0564], ["O", 0.0837, 0.8946, 0.5103], ["Ti", 0.8759, 0.5096, 0.2992], ["Ti", 0.4121, 0.4534, 0.3557], ["O", 0.7662, 0.5501, 0.7704], ["O", 0.3208, 0.1407, 0.8481], ["O", 0.4822, 0.1481, 0.6378], ["O", 0.5203, 0.847, 0.5054], ["O", 0.5456, 0.9256, 0.7081], ["O", 0.1007, 0.2617, 0.2627], ["Ti", 0.6876, 0.9406, 0.0973], ["O", 0.2563, 0.208, 0.0857], ["O", 0.6406, 0.1782, 0.829], ["Ti", 0.2574, 0.5177, 0.9606], ["O", 0.2369, 0.3781, 0.8769], ["Ti", 0.9619, 0.3023, 0.874], ["O", 0.2347, 0.2701, 0.6568], ["O", 0.1324, 0.8245, 0.7541], ["O", 0.6197, 0.6757, 0.3651], ["O", 0.0025, 0.9218, 0.9153], ["O", 0.5147, 0.3691, 0.4459], ["Ti", 0.9185, 0.5674, 0.7877], ["Ti", 0.6705, 0.3385, 0.4598], ["Ti", 0.2047, 0.1299, 0.2091], ["Ti", 0.3311, 0.6199, 0.5889], ["O", 0.8003, 0.9566, 0.784], ["Al", 0.2277, 0.2298, 0.9344], ["O", 0.1819, 0.6903, 0.5294], ["O", 0.1748, 0.6306, 0.89], ["O", 0.0797, 0.174, 0.8907], ["O", 0.2394, 0.8573, 0.9839], ["O", 0.8781, 0.6254, 0.4301], ["O", 0.1125, 0.4477, 0.5521], ["Ti", 0.9901, 0.2731, 0.1369], ["O", 0.9245, 0.7147, 0.8626], ["Ti", 0.5739, 0.6916, 0.966], ["O", 0.5536, 0.396, 0.7456], ["O", 0.0671, 0.6982, 0.3321]]}, "structure_after_r2scan": {"lattice_angstrom": [[11.379, 0.066, 0.186], [0.066, 10.938, 0.159], [0.186, 0.159, 11.514]], "sites_fractional": [["O", 0.2765, 0.9976, 0.627], ["O", 0.6797, 0.7078, 0.6038], ["O", 0.3892, 0.5082, 0.9781], ["O", 0.8655, 0.3742, 0.1824], ["O", 0.1297, 0.0063, 0.3231], ["O", 0.3336, 0.8958, 0.4003], ["Ti", 0.3347, 0.8405, 0.1118], ["Ti", 0.2041, 0.8509, 0.6397], ["Ti", 0.5259, 0.7747, 0.6649], ["O", 0.3934, 0.6143, 0.4066], ["Ti", 0.3245, 0.1371, 0.6872], ["O", 0.7217, 0.9469, 0.2615], ["O", 0.7018, 0.8048, 0.994], ["Ti", 0.1203, 0.6465, 0.2047], ["Ti", 0.7353, 0.0506, 0.3884], ["O", 0.2213, 0.5379, 0.138], ["Ti", 0.4168, 0.0119, 0.3136], ["O", 0.4643, 0.4362, 0.2046], ["O", 0.075, 0.3882, 0.0286], ["O", 0.246, 0.7667, 0.2294], ["Ti", 0.8067, 0.0956, 0.6791], ["Ti", 0.0266, 0.0647, 0.461], ["Ti", 0.4908, 0.7593, 0.3742], ["O", 0.9698, 0.648, 0.6459], ["O", 0.7495, 0.4539, 0.3694], ["O", 0.2741, 0.3944, 0.3908], ["Ti", 0.7243, 0.618, 0.4817], ["O", 0.3258, 0.9956, 0.1618], ["O", 0.3514, 0.762, 0.6649], ["O", 0.9378, 0.0784, 0.6052], ["Al", 0.5857, 0.2398, 0.7114], ["O", 0.4638, 0.2708, 0.9903], ["O", 0.2527, 0.513, 0.6595], ["O", 0.6248, 0.5443, 0.0187], ["Ti", 0.5989, 0.1894, 0.9822], ["O", 0.4876, 0.5881, 0.6171], ["Ti", 0.8463, 0.8653, 0.9056], ["O", 0.7202, 0.2122, 0.3682], ["O", 0.8186, 0.992, 0.0315], ["Al", 0.1796, 0.3931, 0.7289], ["O", 0.8665, 0.2164, 0.783], ["O", 0.3295, 0.1534, 0.3109], ["O", 0.8967, 0.2244, 0.0166], ["Ti", 0.0302, 0.6368, 0.4998], ["Ti", 0.4995, 0.4227, 0.0496], ["Ti", 0.9774, 0.0738, 0.0032], ["Al", 0.5503, 0.0066, 0.5618], ["O", 0.7099, 0.0161, 0.5492], ["O", 0.7066, 0.2396, 0.6097], ["O", 0.8704, 0.4506, 0.9328], ["Ti", 0.1054, 0.7709, 0.9318], ["O", 0.0319, 0.5013, 0.2781], ["Ti", 0.1738, 0.8546, 0.3776], ["Ti", 0.1185, 0.3656, 0.3893], ["O", 0.5639, 0.6786, 0.8071], ["O", 0.0461, 0.7151, 0.0902], ["O", 0.0268, 0.423, 0.7669], ["O", 0.0743, 0.2248, 0.4627], ["O", 0.8047, 0.5893, 0.1526], ["O", 0.5385, 0.0507, 0.4065], ["O", 0.6944, 0.4746, 0.5713], ["O", 0.4925, 0.8572, 0.2428], ["Ti", 0.7759, 0.453, 0.0589], ["Ti", 0.618, 0.531, 0.707], ["O", 0.6663, 0.3238, 0.0499], ["O", 0.8961, 0.0437, 0.3836], ["O", 0.4611, 0.7638, 0.0336], ["O", 0.0503, 0.1031, 0.1295], ["O", 0.5844, 0.054, 0.0823], ["O", 0.0938, 0.9132, 0.5188], ["Ti", 0.8681, 0.5219, 0.2787], ["Ti", 0.4178, 0.451, 0.3543], ["O", 0.7712, 0.5546, 0.7655], ["O", 0.3231, 0.1182, 0.8398], ["O", 0.4859, 0.1507, 0.6315], ["O", 0.5221, 0.8423, 0.5053], ["O", 0.54, 0.9258, 0.7022], ["O", 0.1133, 0.2759, 0.2489], ["Ti", 0.688, 0.9357, 0.1139], ["O", 0.2507, 0.2072, 0.0709], ["O", 0.6341, 0.156, 0.833], ["Ti", 0.2221, 0.4906, 0.9855], ["O", 0.2367, 0.3636, 0.8697], ["Ti", 0.9547, 0.3012, 0.8697], ["O", 0.224, 0.2598, 0.6597], ["O", 0.1326, 0.8231, 0.7736], ["O", 0.6266, 0.6736, 0.3672], ["O", 0.0003, 0.9182, 0.939], ["O", 0.522, 0.3672, 0.4426], ["Ti", 0.92, 0.5754, 0.7859], ["Ti", 0.6763, 0.3346, 0.4663], ["Ti", 0.2153, 0.1314, 0.2041], ["Ti", 0.3334, 0.6191, 0.5792], ["O", 0.8087, 0.9544, 0.7833], ["Al", 0.2302, 0.2102, 0.9222], ["O", 0.1923, 0.7144, 0.5247], ["O", 0.1571, 0.6101, 0.9013], ["O", 0.077, 0.172, 0.8959], ["O", 0.2318, 0.8402, 0.9955], ["O", 0.8772, 0.632, 0.4223], ["O", 0.0672, 0.4796, 0.4991], ["Ti", 0.0042, 0.2946, 0.1322], ["O", 0.9233, 0.7144, 0.8771], ["Ti", 0.5821, 0.6967, 0.9615], ["O", 0.5595, 0.389, 0.7571], ["O", 0.0664, 0.7298, 0.3502]]}, "run_times": ["r²SCAN and HSE06 on the channel's crystal in our DFT code (8 atoms): 44 s on 16 vCPUs (Intel Xeon).", "melt and quench of the insulator on the channel with PET-MAD, 10 runs (231 atoms): 935 to 1,271 s each on 16 vCPUs (AMD EPYC).", "r²SCAN relaxation of the stack in our DFT code, 10 runs (231 atoms): 268 to 1,085 s each on 16 vCPUs (AMD EPYC, Intel Xeon).", "melt, quench and vibrations of the glass with PET-MAD, on its energy's gradient, 6 runs (106 atoms): 1,972 to 2,192 s each on 4 vCPUs (Intel Xeon).", "r²SCAN relaxation of the glass in our DFT code, 6 runs (106 atoms): 150 to 600 s each on 16 vCPUs (AMD EPYC).", "levels of the glass in our DFT code, once with HSE06 and twice with dielectric-dependent PBE0, 6 runs (106 atoms): 259 to 404 s each on 16 vCPUs (AMD EPYC)."]}